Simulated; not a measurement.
{"formula": "MgPtSe2", "space_group": "Immm", "property": "optical response and colour of a metal", "method": {"name": "r²SCAN+rVV10", "program": "dft", "known_error": "In our tests on 21 metals, its reflectance near 633 nm missed the measured one by 4 percentage points in the median, but by 19 to 28 in copper, TiN and AuAl₂, and in an earlier test by 38 in VN."}, "notes": ["The spectrum is that of independent particles, without local fields or spin–orbit coupling. The free electrons' damping isn't calculated, but taken as 0.1 eV. The transitions between bands are smeared by 0.1 eV, and their lifetimes, which would smooth peaks and dips, are left out.", "A reflectance is a flat surface's at normal incidence, and the colour is that of its mirror reflection in daylight. They and ε are means over polarisations. The film is free-standing and has that mean ε, and the sunlight is AM1.5G. The sphere is far smaller than the wavelength, and a value for a range is a mean over photon energy.", "Local fields would change ε most for light polarised perpendicular to its layers."], "caution": "Some of these results are doubtful; see the notes after them.", "values": {"unscreened_plasma_energy_of_free_electrons_eV": null, "polarisation_of_plasmon_and_onset": "none, as they are those of the mean ε", "lowest_plasmon_eV": null, "interband_onset_eV": 1.09, "reflectance_percent": {"450 nm": 40, "550 nm": 39, "633 nm": 33, "650 nm": 33}, "permittivity_at_633_nm": {"ε1": 14, "ε2": 2.3}, "interband_ε2": {"0.5 eV": 0.0, "0.75 eV": 0.0, "1 eV": 0.26, "1.25 eV": 2.4, "1.5 eV": 2.2, "2 eV": 2.5, "3 eV": 12, "5 eV": 6.6}, "colour_CIELAB": {"L*": 68, "a*": -5, "b*": -3, "C*": 6}, "sunlight_absorbed_by_an_opaque_piece_percent": 67, "daylight_through_a_10_nm_film_percent": 39, "width_of_hyperbolic_range_eV": 0.0, "absorption_of_a_small_sphere_in_water_um2_per_um3": {"400 to 700 nm": 6.7, "700 to 1350 nm": 0.74}, "mean_interband_ε2_from_800_to_2500_nm": 1.0}, "structure": {"cell": {"a": 3.737, "b": 4.222, "c": 11.44}, "sites": [["Mg", "2a", 0, 0, 0], ["Pt", "2c", 0.5, 0.5, 0], ["Se", "4j", 0.5, 0, 0.3541]], "relaxed_in": "r²SCAN+rVV10", "starting_structure": "a calculated one from the Alexandria database"}, "ground_state": {"method": "r²SCAN+rVV10", "program": "dft", "energy_above_hull_meV_per_atom": 168, "magnetic_order": "none"}, "notes_on_the_results": {"notes": ["In this method it is a semimetal, whose few free carriers depend on how the Fermi level is smeared. Their plasma energy comes out about 0.8 eV (0.9 along a, 0.9 along b and 0.5 along c), which is too rough to count as a value, and the plasmon gets none either.", "Up to 8 eV, the mean ε₂ of the transitions between bands has local peaks of 16 at 2.6 eV and 8.3 at 6.4 eV. It first reaches 1 at 1.09 eV.", "At 633 nm, by axis, ε is 18 + 4.6i along a, 8.3 + 0.91i along b and 17 + 1.4i along c. Depending on the polarisation, it reflects 39% along a, 24% along b and 37% along c, a contrast of 15 points.", "Between 0.5 and 5 eV, a small sphere of it in water absorbs with its most prominent peak at 4.36 eV, where its cross-section for each volume is 43 μm² per μm³ and ε is −0.73 + 5.4i for the polarisation that absorbs most. The sphere's plasmon needs ε₁ near −3.5 and a small ε₂.", "From 6.34 eV to 8 eV, the highest that is looked at, ε₁ is negative for one polarisation and positive for another, and that is the widest of several such stretches. But to count as hyperbolic it has to be larger in size than ε₂ in both, and no such range is 0.05 eV wide. Within that stretch it comes nearest at 7.47 eV, where ε is −2.7 + 3.1i along a, 3.1 + 3.7i along b and −1.2 + 3.9i along c.", "The remaining notes are on the crystal's structure and ground state.", "The ground state's bands, in r²SCAN+rVV10, touch or overlap only slightly, and that functional can close a real gap."]}, "run_times": {"this_property": ["r²SCAN+rVV10 single point with independent-particle optics (4 atoms, 648 k-points, 324-point k-mesh for the optics, 62 bands, k·p interpolation between the k-points): 43 s on 4 vCPUs (AMD EPYC)."]}}